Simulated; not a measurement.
{"formula": "WFe2P12", "space_group": "Pbcn", "property": "dilute substitutional solute", "of": {"solute": "Sr"}, "method": {"name": "r²SCAN supercell, relaxed in a fixed cell and corrected for its strain", "program": "dft", "known_error": "In pure non-magnetic metals, plain r²SCAN missed 22 measured heats of solution by 0.13 eV on average and up to 0.5, 32 changes of volume by 0.6 Å³ and up to 3.8, with transition metals' the worst, and 18 bindings with a vacancy by 0.07 eV and up to 0.2, and all three heats at saturation were 0.3 to 0.7 eV too high; no compound was checked."}, "notes": ["One atom of Sr took the place of one of W or P or Fe in a supercell of 120 atoms that repeats every 11.4 Å, and the atoms were relaxed in the fixed cell. Each of eight unlike sites was calculated.", "An element's sites are numbered in the order in which the structure lists them.", "The values leave out spin–orbit coupling."], "caution": "Some of these results are doubtful; see the notes after them.", "structure": {"cell": {"a": 13.729, "b": 5.677, "c": 11.093}, "sites": [["W", "4c", 0, 0.0999, 0.25], ["Fe", "8d", 0.1505, 0.396, 0.5416], ["P", "8d", 0.0081, 0.246, 0.6016], ["P", "8d", 0.0872, 0.4375, 0.3556], ["P", "8d", 0.0916, 0.2353, 0.0611], ["P", "8d", 0.1685, 0.017, 0.8046], ["P", "8d", 0.1894, 0.3812, 0.7293], ["P", "8d", 0.2024, 0.0312, 0.5003]], "relaxed_in": "r²SCAN", "starting_structure": "a calculated one from the Materials Project"}, "values": {"replaces": "W", "heat_of_solution_from_its_element_eV": 2.01, "chemical_potential_of_the_replaced_atom_for_that_heat_from_its_element_eV": -1.56, "heat_of_solution_at_saturation_eV": 5.21, "change_of_volume_Å3_per_solute_atom": 31.3}, "ground_state": {"method": "r²SCAN", "program": "dft", "energy_above_hull_meV_per_atom": 0, "magnetic_order": "none"}, "notes_on_the_results": {"notes": ["Its heat of solution on W is 2.01 eV, counted from fcc Sr (space group Fm-3m, ferromagnetic in r²SCAN, unlike the real metal; the moments lower that metal by about 8 meV per Sr atom). That is for the growth of the host that favours the solute most, with a chemical potential, counted from the element at 0 K, of −1.56 eV for W, in equilibrium with elemental P and solid FeP₄ from the Materials Project. The heat would be 2.68 eV on P2, 2.84 eV on P1, 2.97 eV on Fe, 3.04 eV on P5, 3.10 eV on P4, 3.13 eV on P3 and 3.66 eV on P6, in the growth that favours each. So those differences needn't be site preferences. The Sr prefers the site of W to that of P2 by 0.82 eV where the host is grown poorest in W, the site of W to that of P2 by 0.08 eV where it is poorest in P, and the site of W to that of P2 by 0.73 eV where it is poorest in Fe. At saturation the heat on W is 5.21 eV, with chemical potentials, counted from the elements at 0 K, of −2.94 eV for Sr and −1.30 eV for W, in equilibrium with solid FeP₄ from the Materials Project, solid SrP₇ (structure by analogy) and solid SrP₃ from the Materials Project. That heat depends on how stable solid SrP₇ really is, for which only a predicted structure was used. The higher the heat at saturation, the less dissolves.", "With the Sr on W, relaxing moves the nearest atoms: 8 P by 0.18 to 0.32 Å outwards. The Sr ends 0.16 Å off the site, and as nearest neighbours has 8 P at 2.74 to 2.86 Å. By the cell's stress and the host's bulk modulus, each atom of Sr would swell the crystal by 31.3 Å³, or 217% of a mean atom's volume. For the fixed cell's strain, 0.19 eV has been taken off its energy there. For a large misfit, larger cells changed the heats by up to 0.2 eV in our three tests, and may change them by more. The Sr itself has next to no moment. The cell has a net moment of 1.05 μB. The host's largest moments, up to 0.20 μB, are on 2 Fe at 4.2 Å from the solute's site. The heat is that of this magnetic state, though a real metal may screen such moments, and the functional may overstate them.", "On P2 the Sr would change the volume by +14.7 Å³, and has 9 P at 2.75 to 3.25 Å, 2 Fe at 2.78 to 3.28 Å and 1 W at 2.91 Å. On P1 it would change the volume by +15.1 Å³, and has 1 Fe at 2.39 Å, 2 P at 2.71 to 2.76 Å and 1 W at 2.93 Å. On Fe it would change the volume by +28.7 Å³, ends 0.77 Å off the site, and has 6 P at 2.58 to 3.01 Å. On P5 it would change the volume by +16.9 Å³, and has 1 Fe at 2.38 Å and 3 P at 2.61 to 2.75 Å.", "No site between the atoms was calculated. Each cell was relaxed again after the Sr had been pushed 0.3 Å off its place, so that no symmetry could hold it. That gained no more than 0.02 eV. A lower form may still have been missed. Zero-point motion and the entropy of vibrations are left out.", "Only the neutral solute was calculated. The host's bands only touch or overlap slightly, so the real crystal may have a gap, and a charged solute may then cost less.", "The remaining notes are on the crystal's structure and ground state.", "The ground state's bands, in r²SCAN, touch or overlap only slightly, and that functional can close a real gap."]}, "run_times": {"this_property": ["Choice of a supercell, 2 runs: 1 to 2 s each on 16 vCPUs (Intel Xeon).", "r²SCAN single point, 14 runs: from 29 s (60 atoms, 180 k-points) to 12 min (120 atoms, 90 k-points, spin-polarised) on 16 vCPUs, summing to 59 min.", "r²SCAN single point, 5 runs (120 atoms, 90 k-points, spin-polarised): 6.3 to 27 min each on 32 vCPUs, summing to 73 min.", "r²SCAN relaxation in a fixed cell, 30 runs (120 atoms, 12 k-points): from 65 s (5 steps) to 9.0 min (spin-polarised, 8 steps) on 16 vCPUs, summing to 1.8 h.", "Together these used 84 vCPU-hours.", "Its runs, timed or not, include those on the perfect crystal, but not any shared ones behind its elements' energies and its competing phases."]}}